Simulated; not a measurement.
{"formula": "CsEu(SO4)2", "space_group": "P-3", "property": "orbital make-up of the electronic states", "method": {"name": "r²SCAN, with Löwdin's projections of the states", "program": "our DFT code", "known_error": "In our tests on 61 crystals, our DFT code and VASP agreed within 0.05 eV on a centre and 1 point on a share nine times in ten, but another choice of orbitals often changes a share by 10 to 60% of itself, and typically moves a centre by 0.1 eV, or by 0.3 for an early metal's d and 0.7 for a metal's p."}, "notes": ["Our DFT code projects the states on free atoms' orbitals, made orthogonal by Löwdin's method, and our own script averages over energy, so counts and shares are approximate.", "A shell's centre is the mean energy of the middle 80% of its filled states, over all its element's atoms, and its marks are the means around their 10% and 90% points. Its count includes its share of the bonds, so a formally empty shell has one too.", "What a shell has below the lowest energy that is counted, as in the 2s bands of N, O and F, is left out, so its count can be short.", "Energies are from the valence-band top, and states are counted down to −12 eV, or −17 for Cs 5p. A shell may have gaps between its marks, so its centre is a mean and needn't be a level. Weight in a distant band can pull a mark far out, and the centre too.", "The shares of the highest filled and the lowest empty state are means over any states that are degenerate with them. Those within 0.3 eV can differ, since a flatter band nearby can outweigh that state.", "The rest of the states lies in shells that aren't named, such as most elements' outer s, or in no orbital, as between the atoms. Most metals' empty p shells aren't projected on, so their neighbours' counts and shares take in part of that weight.", "The empty d shell of Cs isn't projected on, so the other atoms' shares take in part of that weight.", "The d shell of Eu is wide enough to take in part of the neighbours' states, so its weight in the filled states can be too high.", "These states are calculated without spin–orbit coupling, which would split Cs 5p and Eu 4f.", "The remaining notes are on the crystal's structure and ground state.", "r²SCAN puts Eu's filled 4f levels too high, which narrows the gap of a compound of divalent Eu or closes it, and its volume can be 5% too small. It also binds trivalent Eu too weakly, by about 0.6 eV for each Eu atom beyond its usual error, in our test against measurement.", "Beside the open 4f shell of trivalent Ce, Eu or Yb, the gap in r²SCAN usually opens at the 4f levels, and was 4 to 8 times too narrow in our tests on five oxides.", "r²SCAN can choose the wrong magnetic order, or give one to a crystal that really has none."], "caution": "The crystal's structure or ground state is in some doubt; see the notes after the results.", "structure": {"cell": {"a": 5.382, "c": 8.744}, "sites": [["Cs", "1a", 0, 0, 0], ["Eu", "1b", 0, 0, 0.5], ["S", "2d", "1/3", "2/3", 0.2803], ["O", "2d", "1/3", "2/3", 0.1144], ["O", "6g", 0.1115, 0.3821, 0.3401]], "relaxed_in": "r²SCAN", "starting_structure": "a guess, made by putting other elements into another crystal's structure, and relaxing or resizing it with learned potentials"}, "values": {"filled_shells": {"Cs 5p": {"electrons_per_atom": 6.0, "centre_eV": -5.56, "lower_mark_eV": -5.9, "upper_mark_eV": -4.8}, "Eu 5d": {"electrons_per_atom": 1.1, "centre_eV": -4.23, "lower_mark_eV": -8.5, "upper_mark_eV": -0.8}, "Eu 4f": {"electrons_per_atom": 6.2, "centre_eV": -0.83, "lower_mark_eV": -1.6, "upper_mark_eV": -0.2}, "S 3p": {"electrons_per_atom": 1.2, "centre_eV": -6.05, "lower_mark_eV": -6.7, "upper_mark_eV": -3.9}, "O 2p": {"electrons_per_atom": 4.9, "centre_eV": -2.71, "lower_mark_eV": -6.6, "upper_mark_eV": -0.4}}, "shares_within_0.3_eV_of_the_valence_band_top_percent": {"O 2p": 65, "Eu 4f": 33, "the rest": 1}, "shares_within_0.3_eV_of_the_conduction_band_bottom_percent": {"Eu 4f": 83, "O 2p": 15, "the rest": 1}, "shares_of_the_highest_filled_state_percent": {"O 2p": 57, "Eu 4f": 42, "the rest": 1}, "shares_of_the_lowest_empty_state_percent": {"Eu 4f": 92, "O 2p": 6, "the rest": 2}, "other_spins_edge_below_the_valence_band_top_eV": 0.25, "other_spins_edge_above_the_conduction_band_bottom_eV": 3.98, "top_and_bottom_have_opposite_spins": false}, "ground_state": {"method": "r²SCAN", "program": "our DFT code", "energy_above_hull_meV_per_atom": 0, "magnetic_order": "ferromagnetic", "kind_of_order_is_decided_in_this_method": false}, "notes_on_the_results": {"notes": ["The highest energy at which Cs 5p holds most of the states is −5.24 eV, and the next band begins 1.90 eV above that.", "The remaining notes are on the crystal's structure and ground state.", "Its Eu has a moment of about 6 μB, which marks it as trivalent, or nearly so. The real trivalent ion has no moment in its ground state, since its orbital moment, which is left out here, cancels its spin. r²SCAN also puts its one empty majority-spin 4f level at or just above the Fermi level, which closes any real gap or makes it far too narrow.", "The magnetic order is undecided, since the lowest states are too close to rank with confidence."]}, "run_times": {"this_property": ["Our DFT code, r²SCAN single point with density of states (12 atoms, 196 k-points, 1,008-point k-mesh for the density of states, spin-polarised): 53 s on 16 vCPUs (Intel Xeon)."]}}